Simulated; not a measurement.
{"formula": "Ca3Cu8Zn", "space_group": "R3m", "property": "electric field gradients and quadrupole couplings", "method": {"name": "r²SCAN", "program": "dft", "known_error": "In our tests on 74 crystals, 83 quadrupole couplings of various elements lay typically 10% from the measured ones, and within 25% four times in five, though small ones can be far off."}, "notes": ["The gradients are for atoms at rest. Vzz is the tensor's principal value of largest size. A coupling is the size of eQVzz/h, for the isotope's tabulated quadrupole moment Q (Stone, IAEA, INDC(NDS)-0833, 2021). A site's number counts its element's sites in the structure's order."], "caution": "Some of these results are doubtful; see the notes after them.", "structure": {"cell": {"a": 5.109, "c": 25.209}, "sites": [["Ca", "3a", 0, 0, 0], ["Ca", "3a", 0, 0, 0.1292], ["Ca", "3a", 0, 0, 0.5154], ["Cu", "3a", 0, 0, 0.3178], ["Cu", "3a", 0, 0, 0.8186], ["Cu", "9b", 0.168, 0.832, 0.3995], ["Cu", "9b", 0.1688, 0.8312, 0.9036], ["Zn", "3a", 0, 0, 0.6369]], "relaxed_in": "r²SCAN", "starting_structure": "a calculated one from the Alexandria database"}, "values": {"sites": {"Ca1": {"Vzz_1e21_V_per_m2": 1.1, "asymmetry": 0.0, "isotope": "43Ca", "quadrupole_coupling_size_MHz": 1.08, "highest_NQR_line_MHz": 0.232}, "Ca2": {"Vzz_1e21_V_per_m2": -0.39, "asymmetry": 0.0, "isotope": "43Ca", "quadrupole_coupling_size_MHz": 0.388, "highest_NQR_line_MHz": 0.083}, "Ca3": {"Vzz_1e21_V_per_m2": -0.22, "asymmetry": 0.0, "isotope": "43Ca", "quadrupole_coupling_size_MHz": 0.214, "highest_NQR_line_MHz": 0.046}, "Cu1": {"Vzz_1e21_V_per_m2": -3.63, "asymmetry": 0.0, "Vzz_axis": "along c", "isotope": "63Cu", "quadrupole_coupling_size_MHz": 19.3, "highest_NQR_line_MHz": 9.65}, "Cu2": {"Vzz_1e21_V_per_m2": -5.51, "asymmetry": 0.0, "Vzz_axis": "along c", "isotope": "63Cu", "quadrupole_coupling_size_MHz": 29.3, "highest_NQR_line_MHz": 14.6}, "Cu3": {"Vzz_1e21_V_per_m2": -4.7, "asymmetry": 0.99, "isotope": "63Cu", "quadrupole_coupling_size_MHz": 25.0, "highest_NQR_line_MHz": 14.4}, "Cu4": {"Vzz_1e21_V_per_m2": -4.72, "asymmetry": 0.42, "Vzz_axis": "at 37° to its shortest bond (to Cu)", "isotope": "63Cu", "quadrupole_coupling_size_MHz": 25.1, "highest_NQR_line_MHz": 12.9}, "Zn": {"Vzz_1e21_V_per_m2": -0.24, "asymmetry": 0.0, "isotope": "67Zn", "quadrupole_coupling_size_MHz": 0.699, "highest_NQR_line_MHz": 0.21}}}, "ground_state": {"method": "r²SCAN", "program": "dft", "energy_above_hull_meV_per_atom": 69, "magnetic_order": "none"}, "notes_on_the_results": {"notes": ["By Löwdin's projections, Cu2's d orbitals hold 9.76 electrons, and dxy + dx²−y² − (dxz + dyz)/2 − dz² is +0.01, with z along the axis of Vzz; Cu3's d orbitals hold 9.77 electrons, and dxy + dx²−y² − (dxz + dyz)/2 − dz² is +0.01, with z along the axis of Vzz; Cu4's d orbitals hold 9.77 electrons, and dxy + dx²−y² − (dxz + dyz)/2 − dz² is +0.01, with z along the axis of Vzz. These counts move charge from anions to cations, so they compare only between sites with like neighbours, and to about 0.03 electron. A positive imbalance makes Vzz more positive, but uneven p orbitals, which aren't counted, often outweigh it.", "At Ca1, Ca2, Ca3 and Zn, a coarser mesh of k-points may change the gradient by up to a quarter, or by 0.04 × 10²¹ V/m² where it is small.", "Where the asymmetry is near 1, Vzz's sign and axis say little."]}, "run_times": {"this_property": ["r²SCAN single point with electric field gradients (12 atoms, 1,323 k-points): 18 s on 16 vCPUs (AMD EPYC).", "r²SCAN single point with electric field gradients (12 atoms, 500 k-points): 1.7 min on 4 vCPUs (Intel Xeon).", "r²SCAN single point (12 atoms, 500 k-points): 1.7 min on 4 vCPUs (Intel Xeon).", "Together these used 18 vCPU-minutes."]}}